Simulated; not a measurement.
{"case": "F as an interstitial at the interface of TiN(111) on 4H-SiC(0001)", "method": "The results below are calculated by density functional theory, and not measured. Each follows the name of its functional. The learned potential PET-MAD relaxed 108 starting structures. From its lowest, the roomiest holes, forms found in other regions and displacements of the best, r²SCAN in our DFT code (PAW, 500 eV, Gaussian smearing of 0.1 eV) relaxed 20 to 0.02 eV/Å on a shifted 4×4 k-mesh, and gave the listed sites' values on 8×8. The slab has a dipole correction. Its two ends are held, at the distance that PET-MAD's relaxation or else the clean cell gave, unless r²SCAN's stress across it was over 0.3 GPa and so reset that. HSE06, also in our DFT code, ran on the whole cell at r²SCAN's structures. Its value is its difference from r²SCAN on 5×5, added to r²SCAN's. Taking that on 4×4 instead moves the energies and shifts that are given by up to 0.02 eV. For 3 of HSE06's sites our DFT code warned that a state with a gap or unpaired electrons might lie lower, which wasn't pursued. Band edges are the bulk crystal's in the same functional, placed in the cell by the potential at its atoms. For the lower density, only each region's lowest site, and any undistorted rival of a distorted one, were relaxed again by r²SCAN in a wider cell, with spin where they had it and values on 3×3. The meshes leave a change of under about 0.03 eV between the densities unresolved. A site has spin only where a moment is given. Nothing has spin–orbit coupling.", "check_against_measurements": "Too few measurements were found to check this method on compounds: r²SCAN missed 5 measured shifts of the barrier, all but one by hydrogen at an unknown density, by 0.06 eV (root mean square), against 0.14 eV for guessing no change. At contacts on Si and Ge the same method failed its checks of both segregation energies and shifts. No measurement tested a segregation or partition energy at a contact on a compound, which site is lowest, the barriers themselves, or any value in HSE06 or at the lower density.", "numerical_checks": "In 24 cases at contacts, r²SCAN single points in VASP came within 0.08 eV of our DFT code's for one segregation energy each and any shift, and a finer k-mesh moved those by up to 0.04 eV. A longer search found no lower site for that energy but for a form of Se in Si that only a dense sheet can take. A slab thinner by a fifth moved four dopants' energies at one contact by up to 0.07 eV from the semiconductor's interior and 0.13 eV from the metal's.", "limits": "This is one ordered interface at 0 K, with one dopant atom in each cell. It has no steps, dislocations, vacancies, clusters or second phases, which can dominate a real sample, and nothing tests whether so much of the dopant would dissolve.", "interface": "Calculated figures here are r²SCAN's, unless another method is named. TiN (rock salt, space group Fm-3m, with a = 4.23 Å before straining) is laid with its (111) face on 4H-SiC(0001), and its [−1 0 1] direction along the semiconductor's [1 1 −2 0]. The semiconductor has r²SCAN's own lattice, and the contact is strained to fit it, by +2.8% both along that direction and across it. That leaves it under a mean tension of 10.3 GPa, which a relaxed film lacks. That stress lowers a dopant's energy inside the contact by about 0.32 eV for each 5 Å³ that it adds, and does the opposite for one that shrinks the crystal. This orientation was picked because it fits a small cell, and needn't be the one in which a real film grows. The 4H-SiC ends in a plane of 4 Si. The next plane has 4 N, and the one over it 4 Ti. The bonds from the semiconductor to the contact, up to 1.2 times the sum of the covalent radii, are 4 Si–N of 1.74 Å. The slab has 23 Å of the semiconductor under 17 Å of the contact. The contact's far face is held on the strained crystal's sites, and is bare. Hydrogen closes every bond of the semiconductor's far face. A thick or doped crystal would screen the semiconductor's polarisation, but this slab doesn't, so an electron's energy falls by 0.025 eV for each Å of depth. The learned potential PET-MAD searched over where the contact begins and how the two lie, and r²SCAN relaxed 4 of its lowest structures. The lowest of those was taken, with chemical potentials in the middle of their range. Short anneals with that potential then found no lower arrangement of the same atoms. The search may have missed a lower structure, and kept only abrupt ones, so any mixing or further reaction of the two crystals is left out. The structure wasn't compared with a measured one.", "definitions": "The segregation energy is that of the cell with F on the lowest site found at the interface, less that with it on the lowest found in one side's interior, both as an interstitial. It is negative where the dopant prefers the interface, which reaches from about 2.4 Å under the boundary to 3.8 Å over it. The boundary is the height at which 4H-SiC, below, meets TiN. The energies in sites count from that lowest site at the interface. Every cell is neutral and has one dopant, so in an interior too the dopants form a sheet. Its carriers can pass to the other side, 1 to 2 nm away, so that reference isn't a bulk crystal's at a set Fermi level. The shift is the doped cell's barrier for electrons less the clean cell's, from the electrostatic potential at the deep atoms of each side, so that it includes any band bending in the first 1 to 2 nm. The barrier for holes changes by as much the other way. A barrier lies between the Fermi level and a band edge of bulk 4H-SiC, and is negative where the Fermi level is in that band. It wasn't tried in place of C, Si, N or Ti, where it may lie lower.", "warnings": ["In r²SCAN the fit leaves TiN under a mean tension of 10.3 GPa, which can move a misfitting dopant's energy there by tenths of an eV from a relaxed film's.", "Inside 4H-SiC the dopant trades some charge with TiN, which lowers that reference by an amount that depends on its depth and density.", "Some of these results are doubtful; see the notes after them."], "dopant_density_in_1e14_per_cm2": 3.05, "segregation_energy_eV": {"from the interior of 4H-SiC": {"r2SCAN": -1.67, "HSE06": -1.98}, "from the interior of TiN": {"r2SCAN": -1.18, "HSE06": -1.38}}, "electron_barrier_shift_eV": {"r2SCAN": 0.47, "HSE06": 0.53}, "lowest_site_at_the_interface": {"relaxed_in": "r2SCAN", "place": "the interface", "sort": "as an interstitial", "height_over_the_boundary_A": 0.0, "neighbours": "1 Ti at 1.91 Å"}, "partition_energy_eV": {"inside TiN less inside 4H-SiC": {"r2SCAN": -0.49, "HSE06": -0.6}}, "barriers_eV": {"r2SCAN": {"clean": {"for electrons": 1.69, "for holes": 0.91}, "doped": {"for electrons": 2.16, "for holes": 0.44}}, "HSE06": {"clean": {"for electrons": 1.76, "for holes": 1.37}, "doped": {"for electrons": 2.29, "for holes": 0.84}}}, "at_a_lower_density_in_r2SCAN": {"dopant_density_in_1e14_per_cm2": 0.76, "segregation_energy_eV": {"from the interior of 4H-SiC": -1.54, "from the interior of TiN": -1.32}, "electron_barrier_shift_eV": 0.12, "neighbours_at_the_interface": "1 Ti at 1.92 Å"}, "sites": [{"relaxed_in": "r2SCAN", "place": "the interior of 4H-SiC", "sort": "as an interstitial", "height_over_the_boundary_A": -10.3, "neighbours": "3 Si at 1.88 Å", "counts_as_the_interface": false, "energy_eV": {"r2SCAN": 1.67, "HSE06": 1.98}, "raises_the_upper_ends_levels_against_the_lowers_by_eV": {"r2SCAN": -1.34}}, {"relaxed_in": "r2SCAN", "place": "the interface", "sort": "as an interstitial", "height_over_the_boundary_A": -2.7, "neighbours": "4 Si at 1.84 to 1.91 Å", "counts_as_the_interface": true, "energy_eV": {"r2SCAN": 1.83}, "electron_barrier_shift_eV": {"r2SCAN": 1.11}}, {"relaxed_in": "r2SCAN", "place": "the interface", "sort": "as an interstitial", "height_over_the_boundary_A": 0.0, "neighbours": "1 Ti at 1.91 Å", "counts_as_the_interface": true, "energy_eV": {"r2SCAN": 0.0, "HSE06": 0.0}, "electron_barrier_shift_eV": {"r2SCAN": 0.47, "HSE06": 0.53}}, {"relaxed_in": "r2SCAN", "place": "the interface", "sort": "as an interstitial", "height_over_the_boundary_A": 1.2, "neighbours": "3 Ti at 1.96 Å", "counts_as_the_interface": true, "energy_eV": {"r2SCAN": 1.09}, "electron_barrier_shift_eV": {"r2SCAN": 0.01}}, {"relaxed_in": "r2SCAN", "place": "the interior of TiN", "sort": "as an interstitial", "height_over_the_boundary_A": 11.0, "neighbours": "4 Ti at 2.01 to 2.02 Å", "counts_as_the_interface": false, "energy_eV": {"r2SCAN": 1.18, "HSE06": 1.38}}], "change_in_an_electrons_potential_energy": {"about": "In r²SCAN, with the dopant on that lowest site: the median over the other atoms in slices of 4 Å, against the deep atoms of 4H-SiC.", "height_over_the_boundary_A": [-24, -22, -18, -15, -10, -5, -2, 2, 6, 10, 14, 17], "eV": [0.0, 0.0, 0.0, 0.0, 0.0, 0.0, 0.02, -0.36, -0.47, -0.47, -0.47, -0.47]}, "structures": {"about": "Cartesian positions in Å, both relaxed in r²SCAN. The doped one has the lowest site at the interface, and began from PET-MAD's relaxed structure. Atoms count from 1.", "cell": [[6.1552, 0.0, 0.0], [-3.0776, 5.3306, 0.0], [0.0, 0.0, 55.9208]], "boundary_z": 31.73, "held_atoms": [1, 2, 9, 10, 17, 18, 25, 26, 33, 34, 35, 36, 122, 123, 129, 130, 136, 137, 143, 144], "clean": ["C 6.137 0.005 7.600", "Si 1.521 4.447 8.190", "C 1.520 4.447 10.075", "Si -0.019 3.559 10.710", "C -0.019 3.559 12.601", "Si 1.519 4.447 13.229", "C 1.519 4.448 15.113", "Si 6.135 0.005 15.748", "C 4.598 2.671 7.600", "Si 3.059 1.782 8.190", "C 3.059 1.782 10.075", "Si 1.520 0.894 10.710", "C 1.520 0.894 12.601", "Si 3.058 1.782 13.229", "C 3.058 1.782 15.113", "Si 4.596 2.671 15.748", "C 3.059 0.005 7.600", "Si -1.557 4.447 8.190", "C -1.557 4.447 10.075", "Si 3.059 3.559 10.710", "C 3.058 3.559 12.601", "Si -1.558 4.447 13.229", "C -1.559 4.448 15.113", "Si 3.058 0.005 15.748", "C 1.521 2.671 7.600", "Si -0.018 1.782 8.190", "C -0.019 1.782 10.075", "Si 4.598 0.894 10.710", "C 4.597 0.894 12.601", "Si -0.019 1.782 13.229", "C -0.020 1.782 15.113", "Si 1.519 2.671 15.748", "H 6.137 0.005 6.500", "H 4.598 2.671 6.500", "H 3.059 0.005 6.500", "H 1.521 2.671 6.500", "C 6.135 0.006 17.639", "Si 1.518 4.448 18.267", "C 1.518 4.448 20.151", "Si -0.021 3.559 20.786", "C 4.596 2.671 17.639", "Si 3.057 1.782 18.267", "C 3.057 1.782 20.151", "Si 1.518 0.894 20.786", "C 3.057 0.006 17.639", "Si -1.559 4.448 18.267", "C -1.560 4.448 20.151", "Si 3.056 3.559 20.786", "C 1.518 2.671 17.639", "Si -0.021 1.782 18.267", "C -0.021 1.782 20.151", "Si 4.595 0.894 20.786", "C -0.022 3.559 22.677", "Si 1.517 4.448 23.305", "C 1.517 4.448 25.190", "Si 6.133 0.006 25.824", "C 6.132 0.006 27.715", "Si 1.516 4.448 28.343", "C 1.515 4.448 30.231", "Si -0.024 3.560 30.852", "C 4.595 0.894 22.677", "Si -0.022 1.782 23.305", "C -0.022 1.782 25.190", "Si 1.516 2.671 25.824", "C 1.516 2.671 27.715", "Si -0.023 1.782 28.343", "C -0.024 1.783 30.231", "Si 4.592 0.894 30.852", "N 1.515 0.894 32.596", "Ti 4.602 2.665 33.659", "N -0.021 1.781 34.875", "Ti 3.051 3.561 36.077", "N 4.598 2.668 37.286", "N 3.054 3.559 32.596", "Ti 3.063 0.000 33.658", "N 1.518 4.446 34.875", "Ti 1.512 0.896 36.078", "N 3.059 0.002 37.286", "C 3.056 3.559 22.677", "Si -1.561 4.448 23.305", "C -1.561 4.448 25.190", "Si 3.055 0.006 25.824", "C 3.055 0.006 27.715", "Si -1.562 4.448 28.343", "C -1.563 4.448 30.231", "Si 3.054 3.560 30.852", "C 1.517 0.894 22.677", "Si 3.056 1.782 23.305", "C 3.055 1.782 25.190", "Si 4.594 2.671 25.824", "C 4.593 2.671 27.715", "Si 3.055 1.782 28.343", "C 3.054 1.783 30.231", "Si 1.515 0.894 30.852", "N 4.593 0.894 32.596", "Ti 1.524 2.666 33.659", "N 3.057 1.781 34.875", "Ti -0.027 3.561 36.078", "N 1.520 2.668 37.286", "N -0.023 3.559 32.596", "Ti 6.141 0.000 33.659", "N -1.560 4.446 34.875", "Ti 4.589 0.895 36.077", "N 6.136 0.002 37.286", "Ti 3.063 1.777 38.473", "N 4.599 0.890 39.678", "Ti 1.517 2.669 40.882", "Ti 1.524 4.442 38.473", "N 3.060 3.555 39.678", "Ti 3.056 0.003 40.882", "Ti -0.015 1.777 38.473", "N 1.521 0.890 39.678", "Ti 4.595 2.669 40.882", "Ti -1.554 4.442 38.473", "N -0.017 3.555 39.678", "Ti 6.134 0.003 40.882", "N 3.059 1.778 42.073", "Ti -0.010 3.550 43.275", "N 1.521 2.666 44.483", "Ti -1.568 4.449 45.692", "N -0.014 3.552 46.840", "Ti 3.063 5.329 48.221", "N -1.553 4.441 49.421", "N 1.521 4.444 42.073", "Ti 1.529 0.885 43.275", "N 3.060 0.001 44.483", "Ti -0.029 1.784 45.692", "N 1.525 0.887 46.840", "Ti 4.602 2.664 48.221", "N -0.014 1.775 49.421", "N -0.018 1.778 42.073", "Ti 3.068 3.550 43.275", "N 4.599 2.666 44.483", "Ti 1.510 4.449 45.692", "N 3.064 3.552 46.840", "Ti -0.015 5.329 48.221", "N 1.524 4.441 49.421", "N -1.557 4.444 42.073", "Ti 4.607 0.885 43.275", "N 6.138 0.001 44.483", "Ti 3.049 1.784 45.692", "N 4.603 0.887 46.840", "Ti 1.524 2.664 48.221", "N 3.063 1.775 49.421"], "doped": ["C 6.137 0.005 7.508", "Si 1.521 4.447 8.098", "C 1.521 4.447 9.983", "Si -0.018 3.559 10.619", "C -0.018 3.558 12.510", "Si 1.520 4.447 13.138", "C 1.520 4.447 15.023", "Si 6.137 0.005 15.658", "C 4.598 2.671 7.508", "Si 3.059 1.782 8.098", "C 3.059 1.782 9.983", "Si 1.521 0.893 10.619", "C 1.520 0.893 12.510", "Si 3.059 1.782 13.138", "C 3.059 1.782 15.023", "Si 4.598 2.670 15.658", "C 3.059 0.005 7.508", "Si -1.557 4.447 8.098", "C -1.557 4.447 9.983", "Si 3.059 3.559 10.619", "C 3.059 3.558 12.510", "Si -1.557 4.447 13.138", "C -1.557 4.447 15.023", "Si 3.059 0.005 15.658", "C 1.521 2.671 7.508", "Si -0.018 1.782 8.098", "C -0.018 1.782 9.983", "Si 4.598 0.893 10.618", "C 4.598 0.893 12.510", "Si -0.018 1.782 13.138", "C -0.019 1.782 15.023", "Si 1.520 2.670 15.658", "H 6.137 0.005 6.408", "H 4.598 2.671 6.408", "H 3.059 0.005 6.408", "H 1.521 2.671 6.408", "C 6.136 0.005 17.549", "Si 1.520 4.447 18.177", "C 1.520 4.447 20.063", "Si -0.019 3.558 20.697", "C 4.598 2.670 17.550", "Si 3.059 1.781 18.177", "C 3.059 1.781 20.063", "Si 1.520 0.893 20.698", "C 3.059 0.005 17.549", "Si -1.558 4.447 18.177", "C -1.558 4.447 20.063", "Si 3.059 3.558 20.697", "C 1.520 2.670 17.549", "Si -0.019 1.781 18.177", "C -0.019 1.781 20.063", "Si 4.598 0.893 20.697", "C -0.019 3.558 22.588", "Si 1.520 4.446 23.215", "C 1.520 4.446 25.098", "Si 6.135 0.003 25.735", "C 6.133 0.003 27.624", "Si 1.519 4.446 28.259", "C 1.519 4.447 30.152", "Si -0.015 3.561 30.780", "C 4.597 0.893 22.588", "Si -0.020 1.782 23.217", "C -0.020 1.782 25.103", "Si 1.520 2.671 25.735", "C 1.519 2.672 27.624", "Si -0.011 1.776 28.256", "C 0.007 1.766 30.137", "Si 4.596 0.887 30.780", "N 1.517 0.894 32.558", "Ti 4.597 2.669 33.618", "N -0.044 1.795 34.865", "Ti 3.061 3.556 36.086", "N 4.598 2.668 37.279", "N 2.880 3.660 32.593", "Ti 3.084 -0.011 33.596", "N 1.517 4.447 34.905", "Ti 1.513 0.895 36.088", "N 3.056 0.005 37.277", "C 3.059 3.558 22.588", "Si -1.558 4.446 23.217", "C -1.558 4.446 25.103", "Si 3.060 0.004 25.735", "C 3.060 0.003 27.625", "Si -1.558 4.456 28.256", "C -1.559 4.477 30.138", "Si 3.052 3.561 30.780", "C 1.520 0.893 22.590", "Si 3.059 1.782 23.217", "C 3.059 1.782 25.103", "Si 4.597 2.670 25.743", "C 4.597 2.670 27.641", "Si 3.050 1.777 28.256", "C 3.031 1.766 30.138", "Si 1.519 0.893 30.762", "N 4.595 0.684 32.592", "Ti 1.522 2.689 33.597", "N 3.083 1.798 34.866", "Ti -0.031 3.556 36.084", "N 1.521 2.663 37.276", "N 0.160 3.663 32.592", "Ti 6.119 -0.009 33.598", "N -1.561 4.415 34.866", "Ti 4.593 0.903 36.084", "N 6.141 0.005 37.276", "Ti 3.063 1.778 38.466", "N 4.599 0.889 39.678", "Ti 1.520 2.667 40.882", "Ti 1.522 4.444 38.457", "N 3.059 3.556 39.677", "Ti 3.060 0.002 40.880", "Ti -0.017 1.779 38.468", "N 1.523 0.889 39.675", "Ti 4.598 2.668 40.884", "Ti -1.554 4.443 38.466", "N -0.016 3.556 39.678", "Ti 6.137 0.004 40.883", "N 3.061 1.779 42.069", "Ti -0.014 3.550 43.272", "N 1.523 2.667 44.483", "Ti -1.560 4.444 45.691", "N -0.014 3.552 46.838", "Ti 3.063 5.329 48.221", "N -1.553 4.441 49.421", "N 1.522 4.443 42.071", "Ti 1.526 0.887 43.273", "N 3.061 0.001 44.482", "Ti -0.019 1.779 45.694", "N 1.525 0.887 46.839", "Ti 4.602 2.664 48.221", "N -0.014 1.775 49.421", "N -0.017 1.778 42.068", "Ti 3.063 3.553 43.272", "N 4.599 2.667 44.482", "Ti 1.518 4.445 45.690", "N 3.063 3.553 46.839", "Ti -0.015 5.329 48.221", "N 1.524 4.441 49.421", "N -1.556 4.443 42.069", "Ti 4.605 0.889 43.272", "N 6.139 0.000 44.483", "Ti 3.058 1.781 45.691", "N 4.603 0.888 46.838", "Ti 1.524 2.664 48.221", "N 3.063 1.775 49.421", "F -1.555 2.667 31.704"]}, "notes_on_the_results": {"warnings": ["On some of the other sites r²SCAN's Fermi level reaches a band edge, which limits their shifts.", "The clean cell has a built-in field, so its band edges are followed to the boundary, and in r²SCAN its barriers change by 0.02 eV for each Å by which that is placed differently."]}, "run_times": ["r²SCAN relaxation in our DFT code, 34 runs (144 to 145 atoms): 122 to 2,023 s each on 16 vCPUs (AMD EPYC).", "search of the dopant's sites with the learned potential PET-MAD (144 atoms): 567 s on 16 vCPUs (AMD EPYC).", "r²SCAN single point in our DFT code, 15 runs (144 to 145 atoms): 104 to 711 s each on 16 vCPUs (AMD EPYC, Intel Xeon).", "HSE06 single point in our DFT code, 7 runs (144 to 145 atoms): 318 to 505 s each on 32 vCPUs (AMD EPYC).", "run in our DFT code that needed a larger machine (145 atoms): 585 s on 32 vCPUs (AMD EPYC).", "HSE06 single point in our DFT code (145 atoms): 638 s on 60 vCPUs (Intel Xeon).", "r²SCAN relaxation in our DFT code, 4 runs (576 to 577 atoms): 274 to 955 s each on 32 vCPUs (AMD EPYC).", "r²SCAN single point in our DFT code, 4 runs (576 to 577 atoms): 286 to 1,172 s each on 32 vCPUs (AMD EPYC).", "r²SCAN band edges of a bulk crystal in our DFT code, 2 runs (8 atoms): 7 s each on 16 vCPUs (AMD EPYC).", "HSE06 band edges of a bulk crystal in our DFT code (8 atoms): 13 s on 16 vCPUs (AMD EPYC)."]}